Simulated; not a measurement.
{"formula": "PdAuF6", "space_group": "P-1", "property": "band gap and magnetic moments under pressure", "method": {"name": "r²SCAN, from cells of slightly less and more volume with the shape and atoms relaxed, at 0 K", "program": "dft", "known_error": "In our tests of r²SCAN on nine mostly stiff crystals without moments, the gap's dE/d ln V was on average 1.0 eV from the measured one and its dE/dP 7 meV per GPa, though a soft crystal's error per GPa can be many times that, and those tests say nothing of a magnet's slopes."}, "notes": ["The slopes leave out spin–orbit coupling, which can change them.", "The remaining notes are on the crystal's structure and ground state.", "With spin–orbit coupling a gap in r²SCAN is usually too narrow, so it needn't be nearer the real one than the gap without.", "r²SCAN can choose the wrong magnetic order, or give one to a crystal that really has none."], "caution": "Some of these results are doubtful; see the notes after them.", "values": {"gap_slope_with_pressure_meV_per_GPa": null, "gap_slope_with_log_volume_eV": null, "least_direct_gap_slope_with_log_volume_eV": 0.02, "log_moment_slope_with_log_volume": 0.09, "hydrostatic_bulk_modulus_GPa": null}, "structure": {"cell": {"a": 5.225, "b": 4.92, "c": 5.384, "alpha": 70.69, "beta": 69.62, "gamma": 59.08}, "sites": [["Pd", "1a", 0, 0, 0], ["Au", "1h", 0.5, 0.5, 0.5], ["F", "2i", 0.072, 0.7392, 0.7569], ["F", "2i", 0.2457, 0.61, 0.2237], ["F", "2i", 0.3549, 0.0493, 0.7775]], "relaxed_in": "r²SCAN", "starting_structure": "a calculated one from the Alexandria database"}, "ground_state": {"method": "r²SCAN", "program": "dft", "energy_above_hull_meV_per_atom": 53, "band_gap_eV": 0.56, "band_gap_with_spin_orbit_eV": 0.42, "magnetic_order": "antiferromagnetic"}, "notes_on_the_results": {"notes": ["With 2% less and more volume (steps of 0.02 in ln V), and the shape and atoms relaxed, in the same magnetic order, the pressure changes by +0.70 and −0.54 GPa, which is a bulk modulus of 31.1 GPa. Each 1% of volume changes a by 0.91%, b by 0.56% and c by 0.15%, and the angles too. Since layers, chains and molecules are too easily squeezed without dispersion forces, that modulus can't be trusted, and nor can a slope per GPa, so neither counts as a result.", "The r²SCAN gap changes by +15 meV when squeezed and by −24 meV when stretched. Those make no single slope. The squeezed side alone gives a dE/d ln V of −0.75 eV and the stretched side −1.20, and neither counts as a result.", "The least direct gap changes by 0 meV when squeezed and by 0 meV when stretched, so its dE/d ln V is 0.02 eV and its dE/dP is −0.7 meV per GPa.", "The integral of the spin density's size, which is 0.14 μB per atom, changes by −0.21% when squeezed and by +0.15% when stretched, so d ln m/d ln V is 0.09.", "A slope of under 1 eV in the volume is within the method's error, so even its sign is unsure.", "The remaining notes are on the crystal's structure and ground state.", "Started from a learned potential's guess instead, DFT relaxes the crystal into another form, with space group P-1 and 13.82 Å³ per atom, which is 9 meV per atom lower, and which the energy above the hull doesn't count.", "Without a U, the gap in r²SCAN of a compound with moments on an open d shell can be several times too narrow."]}, "run_times": {"this_property": ["r²SCAN relaxation in a fixed cell, 11 runs (16 atoms, 192 k-points, spin-polarised): from 21 s (2 steps) to 85 s (3 steps) on 16 vCPUs, summing to 6.9 min.", "r²SCAN single point with band energies, 3 runs (16 atoms, 192 k-points, bands at 96 k-points, spin-polarised): 20 to 79 s each on 16 vCPUs, summing to 2.0 min.", "Together these used 2.4 vCPU-hours."]}}